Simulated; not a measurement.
{"formula": "Ba3Y4O9", "space_group": "R32", "property": "core-level binding energy in X-ray photoemission", "of": {"line": "O 1s"}, "method": {"name": "HSE06 without the valence electrons' spin–orbit coupling, with a core electron taken out of one atom in a supercell of 64 atoms, and the valence electrons relaxed (ΔSCF)", "program": "dft", "known_error": "In our tests without moments, this calculation in HSE06 missed 25 measured lines of B to Ti by 0.45 eV on average, mostly on the low side."}, "notes": ["The hole leaves the supercell charged. The DFT code adds 0.52 eV for its periodic images, with the electrons' permittivity of 3.9 to 4.0 that it gives in r²SCAN.", "Counted from the valence band's top, an energy tells as much of that top as of the atom's charge, and a spectrum that is counted from the Fermi level would lie higher.", "The sites of O are numbered as the structure lists them, and a value without a site is the mean over its atoms.", "The energies are the calculation's own, with no measured line to set their scale. In the supercell, the DFT code's search for a lower state of the electrons was off. Satellites, vibrations and surfaces are left out.", "The remaining notes are on the crystal's structure and ground state.", "The gap in r²SCAN is typically 20 to 30% too narrow, by our tests."], "structure": {"cell": {"a": 6.096, "c": 25.438}, "sites": [["Ba", "3a", 0, 0, 0], ["Ba", "6c", 0, 0, 0.4169], ["Y", "6c", 0, 0, 0.1565], ["Y", "6c", 0, 0, 0.2819], ["O", "9d", 0.4357, 0, 0], ["O", "18f", 0.0138, 0.5694, 0.4437]], "relaxed_in": "r²SCAN", "starting_structure": "a calculated one from the Materials Project"}, "values": {"binding_energy_from_the_valence_band_top_eV": 525.86, "binding_energy_from_the_valence_band_top_by_site_eV": {"O1": 525.81, "O2": 525.88}, "counted_from": "the valence band's top"}, "ground_state": {"method": "r²SCAN", "program": "dft", "energy_above_hull_meV_per_atom": 24, "magnetic_order": "none"}, "notes_on_the_results": {"notes": ["The same calculation in plain r²SCAN gives a mean of 527.29 eV. Part of that difference is the core's own, and alike in all of the element's crystals.", "The remaining notes are on the crystal's structure and ground state.", "The crystal's relaxation began in space group R3 with 16 atoms in the primitive cell, and ended within 0.03 Å of the higher symmetry of space group R32."]}, "run_times": {"this_property": ["HSE06 single point (16 atoms, 16 k-points): 22 s on 16 vCPUs (AMD EPYC).", "r²SCAN DFPT permittivity and Born charges with their ground state (16 atoms, 32 k-points, 144-point k-mesh for the field's response in a reduced basis): 90 s on 16 vCPUs (AMD EPYC).", "pydefect, image-charge correction: 1 s on 4 vCPUs (Intel Xeon).", "HSE06 ΔSCF core-level binding energy from a ground state and a spin-polarised core-hole run, 2 runs (64 atoms, 4 k-points): 19 to 24 min each on 32 vCPUs (AMD EPYC).", "r²SCAN single point (16 atoms, 16 k-points): 7 s on 4 vCPUs (AMD EPYC).", "r²SCAN ΔSCF core-level binding energy from a ground state and a spin-polarised core-hole run, 2 runs (64 atoms, 4 k-points): 31 to 34 s each on 16 vCPUs (AMD EPYC).", "Together these used 24 vCPU-hours."]}}